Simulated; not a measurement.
{"formula": "CuFeV2O7", "space_group": "C2", "property": "orbital make-up of the electronic states", "method": {"name": "r²SCAN+U (U = 2.5 eV on Fe and 1 eV on V), with Löwdin's projections of the states", "program": "our DFT code", "known_error": "In our tests on eleven compounds of Cr to Ni, VASP's U, which acts on other orbitals than our DFT code's, gave the d states 1 to 9 points more of the valence edge, in one made the lowest empty state another band's, and moved the d states' centre up by up to 0.4 eV and the anion's p down by up to 0.6 in the five where those were compared, while another choice of orbitals often changes a share by 10 to 60% of itself."}, "notes": ["Our DFT code projects the states on free atoms' orbitals, made orthogonal by Löwdin's method, and our own script averages over energy, so counts and shares are approximate.", "A shell's centre is the mean energy of the middle 80% of its filled states, over all its element's atoms, and its marks are the means around their 10% and 90% points. Its count includes its share of the bonds, so a formally empty shell has one too.", "What a shell has below the lowest energy that is counted, as in the 2s bands of N, O and F, is left out, so its count can be short.", "Energies are from the valence-band top, and states are counted down to −12 eV. A shell may have gaps between its marks, so its centre is a mean and needn't be a level. Weight in a distant band can pull a mark far out, and the centre too.", "The U lowers the filled states of the shell that it acts on and raises the empty ones, so these figures depend on its size.", "The shares of the highest filled and the lowest empty state are means over any states that are degenerate with them. Those within 0.3 eV can differ, since a flatter band nearby can outweigh that state.", "The rest of the states lies in shells that aren't named, such as most elements' outer s, or in no orbital, as between the atoms. Most metals' empty p shells aren't projected on, so their neighbours' counts and shares take in part of that weight.", "The remaining notes are on the crystal's structure and ground state.", "r²SCAN binds monovalent Cu in oxides too weakly against divalent Cu and the metal, by about 0.1 eV for each Cu atom in our test against measurement. So it makes Cu₂O unstable against CuO and Cu, though the real one is stable.", "In our tests on oxides, the gap in r²SCAN with a U missed measured ones by 0.5 eV on average, and was about as often too wide as too narrow.", "r²SCAN+U can choose the wrong magnetic order, or give one to a crystal that really has none."], "values": {"filled_shells": {"Cu 3d": {"electrons_per_atom": 9.6, "centre_eV": -0.92, "lower_mark_eV": -3.1, "upper_mark_eV": -0.3}, "Fe 3d": {"electrons_per_atom": 5.6, "centre_eV": -7.52, "lower_mark_eV": -8.6, "upper_mark_eV": -3.6}, "V 3d": {"electrons_per_atom": 2.9, "centre_eV": -5.37, "lower_mark_eV": -6.8, "upper_mark_eV": -2.2}, "O 2p": {"electrons_per_atom": 4.9, "centre_eV": -4.7, "lower_mark_eV": -6.7, "upper_mark_eV": -2.8}}, "shares_within_0.3_eV_of_the_valence_band_top_percent": {"Cu 3d": 69, "O 2p": 14, "V 3d": 11, "Fe 3d": 2, "the rest": 3}, "shares_within_0.3_eV_of_the_conduction_band_bottom_percent": {"Fe 3d": 57, "V 3d": 30, "O 2p": 8, "Cu 3d": 2, "the rest": 3}, "shares_of_the_highest_filled_state_percent": {"Cu 3d": 72, "O 2p": 13, "V 3d": 10, "Fe 3d": 1, "the rest": 4}, "shares_of_the_lowest_empty_state_percent": {"Fe 3d": 46, "V 3d": 40, "O 2p": 6, "Cu 3d": 4, "the rest": 4}}, "structure": {"cell": {"a": 6.806, "b": 8.171, "c": 4.951, "beta": 105.97}, "sites": [["Cu", "2a", 0, 0, 0], ["Fe", "2a", 0, 0.3726, 0], ["V", "4c", 0.2161, 0.7196, 0.4058], ["O", "2b", 0, 0.7921, 0.5], ["O", "4c", 0.0966, 0.1917, 0.2797], ["O", "4c", 0.158, 0.5353, 0.2584], ["O", "4c", 0.2493, 0.8609, 0.1612]], "relaxed_in": "r²SCAN+U (U = 2.5 eV on Fe and 1 eV on V)", "starting_structure": "a calculated one from the Open Quantum Materials Database"}, "ground_state": {"method": "r²SCAN+U", "program": "our DFT code", "energy_above_hull_meV_per_atom": 12, "magnetic_order": "antiferromagnetic"}, "run_times": {"this_property": ["Our DFT code, r²SCAN+U single point with density of states (22 atoms, 5×5×5 k-mesh, 9×9×9 k-mesh for the density of states, spin-polarised): 1.9 min on 16 vCPUs (AMD EPYC)."]}}